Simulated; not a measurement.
{"material": "amorphous Si₆₅B₂₆Al₉ oxide", "family": "silicate glasses and oxynitrides", "design": {"base": "Si", "second": "B", "second_percent": 26, "third": "Al", "third_percent": 9, "fourth": null, "fourth_percent": 0, "nitrogen": 0}, "nominal_atomic_percent": {"Al": 3.19, "B": 9.2, "O": 64.6, "Si": 23.01}, "method": "One cell of this glass, which learned potentials quenched from the melt and DFT then relaxed. One cell's values scatter about the glass's. Springs kept the hot anions from pairing. So fast a quench leaves more disorder than a real glass has, and the composition may really crystallise or unmix. VASP then calculated the cells in r²SCAN+rVV10 at one k-point, without spin. A cell counts as relaxed if no force is over 0.15 eV/Å. A learned potential proposes how the ions follow a strain or a field, and directions in which it slides are pinned. That can leave one cell's modulus a fifth too high. The moduli are Voigt's averages, an upper bound. Neighbours are counted within 1.32 times the cation's usual distance to its three nearest anions, and their means are over the cations. The mean bond length averages each kind of bond's median. The formation energy is from the elements' crystals and molecules, whose runs had their own cutoff and k-meshes, with no correction. The electrons' responses are plain r²SCAN's. The spectrum is of independent electrons on a finer mesh, with the empty bands raised by HSE06's shift. Tauc's line is fitted where α is 30,000 to 200,000 per cm, and no gap is given where it ends well below the cells' lowest transitions. The index is at 633 nm, from ε∞ in a finite field, with that spectrum's dispersion.", "check_against_measurements": {"summary": "Against measurements on dense films and bulk glasses of oxides and oxynitrides, this method's mean error, and its root-mean-square error in a change, were: density 1% low and 5% (45 cases); Young's modulus 18% low and 21% (29 cases); index 1% high and 3% (34 cases); dielectric constant κ 3% low and 37% (76 cases); Tauc gap 13% low and 23% (31 cases, and 1 with no value). Over amorphous materials of all sorts, they were 1% high and 2% for 50 bond lengths, and 1% high and 13% for 53 coordination numbers. No formation energy or thermal conductivity was compared.", "properties": {"density": {"bar": "met", "least_change_taken_as_resolved": "12%"}, "Young's modulus": {"bar": "missed, with an error in a change of 21% (23% among films), against a bar of 11% and 64% for predicting no change", "least_change_taken_as_resolved": "26%"}, "refractive index": {"bar": "missed, with an error in a change of 4.1% among films, against a bar of 3.5% and 19% for predicting no change", "least_change_taken_as_resolved": "7%"}, "dielectric constant κ": {"bar": "missed, with an error in a change of 37% (45% among films), against a bar of 15% and 90% for predicting no change", "least_change_taken_as_resolved": "57%"}, "Tauc gap": {"bar": "missed, with an error in a change of 23%, against a bar of 9% and 39% for predicting no change", "least_change_taken_as_resolved": "26%"}, "mean bond length": {"bar": "missed, with an error in a change of 2.7% among films, against a bar of 2% and 22% for predicting no change", "least_change_taken_as_resolved": "4%"}, "mean coordination number": {"bar": "missed, with an error in a change of 13% (15% among films), against a bar of 10% and 69% for predicting no change", "least_change_taken_as_resolved": "17%"}}}, "atoms_in_the_cell": {"Al": 4, "B": 10, "O": 67, "Si": 23}, "density_g_per_cm3": 2.103, "youngs_modulus_gpa": 70.375, "mean_coordination": 3.784, "mean_bond_length_angstrom": 1.58, "formation_energy_ev_per_atom": -2.868, "bulk_modulus_gpa": 45.641, "shear_modulus_gpa": 28.308, "failures": [], "structure_from_the_learned_potential": {"cubic_cell_side_angstrom": 11.539, "positions_angstrom": {"Al": [[1.142, 3.244, 6.371], [3.694, 7.925, 7.188], [4.651, 10.552, 8.3], [6.98, 6.027, 9.731]], "B": [[3.834, 2.737, 2.079], [11.188, 10.848, 7.345], [7.458, 4.404, 5.873], [6.138, 3.644, 2.479], [8.67, 5.31, 7.62], [1.96, 5.844, 7.917], [9.508, 9.913, 2.746], [6.575, 10.739, 10.393], [3.083, 3.814, 4.243], [10.828, 2.085, 4.502]], "O": [[9.13, 9.048, 3.716], [7.647, 11.205, 11.057], [1.677, 6.385, 9.15], [5.073, 10.529, 6.624], [5.228, 7.448, 6.614], [3.687, 5.037, 4.143], [10.721, 9.608, 10.31], [5.214, 2.671, 2.153], [7.515, 7.744, 5.334], [4.926, 0.166, 4.146], [5.726, 4.879, 9.997], [7.532, 5.866, 8.083], [3.187, 2.44, 0.908], [9.632, 2.261, 3.82], [10.271, 0.199, 0.041], [5.338, 7.051, 4.02], [1.001, 11.316, 7.296], [2.706, 6.497, 7.062], [1.189, 10.543, 0.279], [3.759, 6.591, 1.998], [5.597, 9.781, 11.17], [7.615, 0.86, 7.238], [5.893, 11.252, 1.788], [2.897, 0.146, 5.651], [1.911, 6.019, 0.223], [7.423, 3.297, 2.786], [11.224, 2.861, 5.531], [2.498, 1.863, 9.952], [8.711, 10.225, 1.672], [3.631, 9.896, 1.49], [1.325, 4.027, 10.191], [2.473, 3.422, 5.354], [3.733, 7.849, 11.23], [0.146, 1.075, 4.067], [7.163, 3.055, 5.796], [8.692, 10.178, 8.538], [4.281, 8.854, 8.85], [10.719, 10.516, 2.822], [1.522, 2.166, 7.898], [6.236, 7.552, 10.1], [10.169, 0.14, 7.037], [4.052, 0.236, 11.372], [6.069, 11.033, 9.223], [9.638, 7.679, 9.068], [1.491, 4.499, 7.694], [11.074, 5.996, 10.631], [2.639, 9.192, 6.627], [5.118, 1.537, 6.387], [0.701, 10.232, 5.079], [3.175, 11.432, 8.554], [7.46, 0.762, 3.706], [8.686, 4.751, 6.366], [11.05, 9.556, 7.742], [8.459, 5.903, 10.644], [9.821, 5.232, 8.394], [8.544, 1.354, 1.461], [1.689, 10.782, 2.803], [5.771, 4.953, 2.472], [6.248, 2.924, 8.255], [8.29, 10.207, 5.922], [5.03, 2.428, 10.495], [3.052, 2.987, 3.139], [0.55, 0.247, 9.654], [3.701, 3.772, 8.711], [6.656, 9.801, 3.887], [6.506, 5.294, 5.491], [1.755, 8.281, 1.481]], "Si": [[6.136, 6.88, 5.441], [9.733, 6.175, 9.737], [1.806, 0.687, 8.718], [7.879, 9.177, 4.748], [4.639, 5.893, 3.156], [6.261, 11.271, 3.381], [1.999, 9.879, 1.514], [8.298, 1.948, 2.962], [8.79, 11.514, 0.666], [4.526, 0.192, 5.707], [3.706, 1.775, 11.083], [6.558, 2.073, 6.92], [2.806, 7.18, 0.867], [9.965, 9.21, 8.929], [8.6, 11.131, 7.194], [4.776, 10.72, 0.787], [5.212, 3.554, 9.33], [1.922, 10.491, 6.124], [0.394, 11.075, 3.719], [11.47, 10.918, 10.873], [1.075, 5.612, 10.45], [2.15, 3.374, 8.957], [4.926, 8.356, 10.295]]}}, "structure_relaxed_by_dft": {"cubic_cell_side_angstrom": 11.515, "positions_angstrom": {"Al": [[1.151, 3.227, 6.365], [3.68, 7.913, 7.183], [4.639, 10.526, 8.259], [6.956, 6.029, 9.696]], "B": [[3.837, 2.724, 2.075], [11.156, 10.826, 7.327], [7.432, 4.377, 5.851], [6.13, 3.628, 2.484], [8.66, 5.289, 7.596], [1.954, 5.827, 7.899], [9.488, 9.893, 2.732], [6.563, 10.724, 10.356], [3.083, 3.801, 4.251], [10.818, 2.089, 4.493]], "O": [[9.111, 9.047, 3.722], [7.62, 11.201, 11.027], [1.677, 6.36, 9.14], [5.063, 10.503, 6.583], [5.22, 7.432, 6.631], [3.654, 5.042, 4.147], [10.726, 9.575, 10.291], [5.218, 2.651, 2.135], [7.506, 7.72, 5.338], [4.915, 0.197, 4.126], [5.693, 4.896, 9.971], [7.523, 5.862, 8.053], [3.183, 2.449, 0.897], [9.619, 2.249, 3.815], [10.247, 0.199, 0.029], [5.324, 7.046, 4.034], [0.996, 11.291, 7.28], [2.699, 6.487, 7.047], [1.205, 10.529, 0.276], [3.768, 6.587, 1.994], [5.585, 9.757, 11.137], [7.586, 0.868, 7.239], [5.9, 11.225, 1.782], [2.878, 0.151, 5.627], [1.92, 5.986, 0.229], [7.415, 3.296, 2.797], [11.212, 2.87, 5.521], [2.497, 1.855, 9.921], [8.687, 10.207, 1.66], [3.638, 9.868, 1.486], [1.307, 4.004, 10.173], [2.497, 3.384, 5.37], [3.724, 7.828, 11.195], [0.158, 1.073, 4.066], [7.126, 3.03, 5.754], [8.676, 10.166, 8.546], [4.251, 8.839, 8.82], [10.705, 10.496, 2.799], [1.522, 2.157, 7.873], [6.229, 7.56, 10.042], [10.14, 0.15, 7.033], [4.054, 0.237, 11.352], [6.048, 11.002, 9.185], [9.605, 7.659, 9.062], [1.48, 4.485, 7.676], [11.047, 5.982, 10.62], [2.633, 9.173, 6.607], [5.084, 1.538, 6.393], [0.68, 10.204, 5.068], [3.178, 11.41, 8.522], [7.458, 0.751, 3.706], [8.666, 4.7, 6.354], [11.015, 9.532, 7.719], [8.425, 5.866, 10.614], [9.813, 5.22, 8.373], [8.517, 1.36, 1.455], [1.704, 10.758, 2.807], [5.745, 4.933, 2.495], [6.239, 2.954, 8.222], [8.258, 10.186, 5.931], [5.026, 2.421, 10.452], [3.068, 2.977, 3.143], [0.547, 0.249, 9.629], [3.689, 3.777, 8.689], [6.629, 9.778, 3.898], [6.483, 5.276, 5.486], [1.754, 8.26, 1.478]], "Si": [[6.125, 6.865, 5.454], [9.708, 6.156, 9.724], [1.802, 0.679, 8.689], [7.862, 9.158, 4.749], [4.623, 5.889, 3.168], [6.251, 11.247, 3.376], [2.006, 9.859, 1.514], [8.289, 1.945, 2.962], [8.767, 11.5, 0.657], [4.505, 0.201, 5.684], [3.702, 1.772, 11.054], [6.532, 2.073, 6.903], [2.805, 7.161, 0.868], [9.948, 9.187, 8.922], [8.572, 11.115, 7.197], [4.78, 10.696, 0.786], [5.2, 3.563, 9.303], [1.908, 10.468, 6.101], [0.395, 11.053, 3.704], [11.456, 10.899, 10.854], [1.068, 5.589, 10.442], [2.14, 3.363, 8.936], [4.912, 8.347, 10.262]]}}, "run_times": ["melt and quench on the learned potential PET-MAD-S 1.6, 3 runs (96 to 99 atoms): 4,302 to 4,631 s each on 4 vCPUs (AMD EPYC).", "r²SCAN+rVV10 relaxation in VASP, 6 runs (96 to 104 atoms): 193 to 416 s each on 16 vCPUs (AMD EPYC, Intel Xeon).", "r²SCAN response to a field in VASP, 3 runs (96 to 99 atoms): 882 to 1,678 s each on 16 vCPUs (AMD EPYC, Intel Xeon).", "r²SCAN response to a field in VASP (again, by damped steps, as the Born charges had missed their sum rule), 2 runs (99 atoms): 2,068 to 2,974 s each on 16 vCPUs (AMD EPYC).", "r²SCAN+rVV10 force constants in VASP, 3 runs (96 to 99 atoms): 407 to 642 s each on 16 vCPUs (AMD EPYC, Intel Xeon).", "r²SCAN+rVV10 elastic constants in VASP, 5 runs (96 to 104 atoms): 590 to 796 s each on 16 vCPUs (AMD EPYC, Intel Xeon).", "HSE06 levels in VASP, 3 runs (96 to 99 atoms): 115 to 155 s each on 16 vCPUs (AMD EPYC, Intel Xeon).", "r²SCAN optical spectrum in VASP, 3 runs (96 to 99 atoms): 369 to 437 s each on 16 vCPUs (Intel Xeon).", "melt and quench on the learned potential PET-MAD-S 1.6 (with VASP's single points, to correct its pressure), 3 runs (99 to 104 atoms): 7,311 to 9,169 s each on 4 vCPUs (AMD EPYC)."]}